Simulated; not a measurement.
{"formula": "La3SbO3", "space_group": "C2/m", "property": "point defect", "of": {"defect": "C on Sb's site"}, "method": {"name": "r²SCAN supercell at one k-point, searched from several starting structures in PBEsol, corrected for its size, and set against HSE06's band edges", "program": "VASP 6.6.1, with our DFT code for the band edges and the permittivity, and pydefect 0.10.1 for the correction", "known_error": "Twenty-four acceptors' levels were 0.26 eV from measured ones on average, and mostly too deep; formation energies were 0.5 eV off for Schottky and Frenkel pairs, nearly all in halides, and a like calculation of neutral oxygen vacancies was 0.8 eV off."}, "notes": ["Charges from +1 to −1 were calculated, in a supercell of 70 atoms whose images lie 12.4 Å apart. There, at one mean-value k-point, away from Γ, VASP relaxed nine defect structures with PBEsol, and then, with r²SCAN, the best at each charge that the defect held. A relaxation stops, often at its first step in the second functional, once it is predicted to gain under 4 meV more in the first or 8 meV in the second, and that gain is counted. One that runs out of steps may have up to 50 meV left. The size correction (after Kumagai and Oba) uses a static permittivity of 23 to 31 by axis.", "The band edges are HSE06's, by our DFT code, 1.3 eV apart. Aligned by the mean electrostatic potential, HSE06's valence-band top lies 0.09 eV below r²SCAN's, and its conduction-band bottom 0.21 eV above r²SCAN's, whose gap is 0.99 eV with the supercell's settings. These values leave out spin–orbit coupling, which narrows the ground state's gap by 0.03 eV. Unless it is said below, a deep level stays put while those edges move, so its depth changes by that edge's shift."], "caution": "Some of these results are doubtful; see the notes after them.", "structure": {"cell": {"a": 13.893, "b": 4.123, "c": 12.379, "beta": 118.66}, "sites": [["La", "4i", 0.1192, 0, 0.4442], ["La", "4i", 0.1279, 0, 0.8989], ["La", "4i", 0.3462, 0, 0.7933], ["Sb", "4i", 0.377, 0, 0.317], ["O", "4i", 0.064, 0, 0.2024], ["O", "4i", 0.3104, 0, 0.589], ["O", "4i", 0.3392, 0, 0.9883]], "relaxed_in": "r²SCAN", "starting_structure": "a measured one from the Crystallography Open Database"}, "values": {"stable_charges": null, "transition_levels": null, "formation_energy_with_fermi_level_at_valence_band_top_eV": null, "formation_energy_with_fermi_level_in_mid_gap_eV": null}, "ground_state": {"method": "r²SCAN", "program": "our DFT code", "energy_above_hull_meV_per_atom": 0, "magnetic_order": "none"}, "notes_on_the_results": {"notes": ["The defect's levels aren't settled, since at a charge of +1 a run didn't finish or didn't settle.", "The study goes on without counting those runs of the defect, so none of the numbers below is settled. As the Fermi level rises through the gap, the defect's charge goes from 0 to −1. (0/−1) is shallow: no deeper state of its hole was found, and a hydrogen-like model with a calculated band mass of 0.39 free-electron masses binds it by under 0.01 eV.", "At a charge of −1, it has 5 La at 2.48 to 2.75 Å and 4 O at 3.29 to 3.37 Å, where Sb had 8 La at 3.35 to 3.60 Å and 10 O at 3.84 to 4.08 Å (of which 4 La are now 5.19 Å away and 6 O are now 4.39 to 5.36 Å away), and lies 2.1 Å off the site, and 3 O atoms have moved 1.2 Å off their sites.", "Formation energy, not settled: 0.83 eV with the Fermi level in mid-gap (1.47 eV at the valence-band top and 0.18 eV at the conduction-band bottom), under the conditions of growth that favour the defect most, with chemical potentials, counted from the elements at 0 K, of −0.18 eV for C and −2.60 eV for Sb, in equilibrium with solid La₂O₃ from the Materials Project, solid La₇Sb₄O₄ (structure by analogy) and solid LaC₂ from the Materials Project.", "At a charge of +1 at least one starting structure didn't settle, or rearranged the whole cell, and is left out. Much of the conduction-band bottom lies on La, whose 4f levels r²SCAN misplaces, so the defect's levels are less sure than usual.", "At a charge of −1 it has moved so far that it is really an interstitial beside a vacancy. Only the nearest neighbours are listed, so longer bonds may be left out.", "The remaining notes are on the crystal's structure and ground state.", "At its size, the gap in r²SCAN is typically 20 to 40% too narrow, by our tests, and can be under half the real one."]}, "run_times": {"this_property": ["Our DFT code, HSE06 single point with band energies (14 atoms, 54 k-points, bands at 4 k-points): 6.5 min on 16 vCPUs (AMD EPYC).", "Our DFT code, r²SCAN single point with band energies (14 atoms, 100 k-points, bands at 4 k-points): 23 s on 4 vCPUs (AMD EPYC).", "Our DFT code, r²SCAN DFPT Γ-point phonons, permittivity and Born charges with their ground state (14 atoms, 80 k-points, 405-point k-mesh for the density and further k-points of its own for the field's response): 3.0 min on 16 vCPUs (AMD EPYC).", "pydefect, finite-size charge corrections, 7 runs: 2 to 3 s each on 4 vCPUs, summing to 15 s.", "Its runs, timed or not, include those on the perfect crystal, and any on an element, but not those behind its hull of competing phases."]}}